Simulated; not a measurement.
{"formula": "C9H3DyO6", "space_group": "P4_322", "property": "relaxed structure and formation energy", "method": {"name": "r²SCAN+rVV10", "program": "our DFT code", "known_error": "On molecular and organic crystals with hydrogen in our tests, none with a Hubbard U, it put 14 formation energies 0.1 eV per atom below their measured enthalpies, and made volumes 5% too small, on average. Its competing phases and elements may have used any of our builds. Put on one zero, their energies agreed within 0.13 meV per atom in nine of ten, but about one magnetic run in fifty ended in another state."}, "notes": ["The hull is built from a list of measured and predicted phases of these elements, in the same method. Most of those were relaxed by a learned potential and then loosely by DFT, which in a few left the potential's cell as it was.", "An organic compound can lie far above the hull and still keep, since its bonds change only over high barriers.", "The groups are judged by their atoms' distances, and leave out bonds to metals.", "A label such as H1 counts that element's sites, in the structure's order.", "Our list of phases has no other structure of this formula, so none was compared.", "Dy is calculated as trivalent, with its 4f electrons held in the core, so their moment and levels are left out. Its PAW file is pslibrary's, regenerated with an added f projector that was set by agreement with VASP.", "Holding 4f in the core leaves false steps in formation energy from one lanthanide to the next. In our tests against measurement, and relative to La₂O₃, the sesquioxides in plain r²SCAN are bound too weakly by 0.4 eV for each Pr, 0.25 for Nd and 0.1 for Sm, and too strongly by up to 0.1 for Tb to Er and 0.2 for Tm. Gd's and Lu's, with 4f in the valence, are 0.15 and 0.2 too weak on that scale. The steps are smaller in alloys. The energy above the hull mostly cancels these steps. A frozen 4f shell overstates the lanthanides' contraction. In our r²SCAN tests against measured cells, insulators' volumes were typically 2% too large with Pr or Nd and 1 to 2% too small with Dy to Tm, against 0.5% too large with Y, La or Lu.", "The gap in r²SCAN+rVV10 is usually too narrow, but the 4f levels that are left out, above all Pr's and Tb's, can really lie inside a wide gap, and make the real one narrower still."], "values": {"formation_energy_eV_per_atom": -0.978, "energy_above_hull_meV_per_atom": 190, "band_gap_eV": 3.97, "gap_is_direct": true, "least_direct_gap_eV": 3.97, "density_g_per_cm3": 1.69, "volume_Å3_per_atom": 19.15, "magnetic_order_without_4f_moments": "none", "covalent_groups_of_non_metals_per_formula_unit": {"C9H3O6": 1}, "dimensions_of_bonding": 3, "is_polar": false, "nearest_neighbours_Å": {"H–C": 1.08, "C–O": 1.26, "C–C": 1.39, "Dy–O": 2.24}, "neighbours": {"Dy": "6 O (2 at 2.24, 2 at 2.25 and 2 at 2.31 Å) [2 more O at 2.92 Å]", "H1 and H2": "1 C at 1.08 Å", "C1 and C5": "1 H at 1.08 Å and 2 C at 1.39 Å (C–C–C 120 to 121°)", "C2 and C4": "3 C at 1.39 to 1.49 Å", "C3 and C6": "2 O at 1.26 to 1.27 Å (121 to 125° apart) and 1 C at 1.48 to 1.49 Å", "O1, O2 and O3": "1 C at 1.26 to 1.27 Å and 1 Dy at 2.24 to 2.31 Å"}, "lowest_mixture_of_other_formulas": [{"formula": "C", "share_of_atoms": 0.395}, {"formula": "Dy2(CO3)3", "space_group": "I2_13", "share_of_atoms": 0.368, "formation_energy_eV_per_atom": -2.484, "structure_is_by_analogy": true}, {"formula": "H2O", "space_group": "R-3", "share_of_atoms": 0.237, "formation_energy_eV_per_atom": -1.067, "structure_is_from": "the Materials Project"}], "energy_above_that_mixture_meV_per_atom": 190}, "structure": {"cell": {"a": 10.287, "c": 13.755}, "sites": [["Dy", "4c", 0.1214, 0.1214, 0.625], ["H", "4a", 0, 0.1127, 0], ["H", "8d", 0.0715, 0.4733, 0.8536], ["C", "4a", 0, 0.2177, 0], ["C", "4a", 0, 0.4872, 0], ["C", "4a", 0, 0.6323, 0], ["C", "8d", 0.0381, 0.2847, 0.917], ["C", "8d", 0.0402, 0.4201, 0.9174], ["C", "8d", 0.0728, 0.2105, 0.8282], ["O", "8d", 0.0826, 0.2688, 0.7482], ["O", "8d", 0.0864, 0.3117, 0.5494], ["O", "8d", 0.0883, 0.0888, 0.4155]], "relaxed_in": "r²SCAN+rVV10", "before_relaxation": {"source": "a measured one from the Crystallography Open Database", "space_group": "P4_322", "cell": {"a": 10.309, "c": 13.967}, "sites": [["Dy", "4c", 0.1255, 0.1255, 0.625], ["H", "4a", 0, 0.1245, 0], ["H", "8d", 0.0644, 0.461, 0.8635], ["C", "4a", 0, 0.2147, 0], ["C", "4a", 0, 0.4827, 0], ["C", "4a", 0, 0.6283, 0], ["C", "8d", 0.0368, 0.2804, 0.9187], ["C", "8d", 0.0383, 0.416, 0.9179], ["C", "8d", 0.074, 0.2067, 0.8288], ["O", "8d", 0.0818, 0.2624, 0.7518], ["O", "8d", 0.0826, 0.3156, 0.5529], ["O", "8d", 0.086, 0.0912, 0.4149]]}}, "measured": ["Measured at an unlisted temperature: a = 10.309 Å and c = 13.967 Å (Chem.Commun., 2013; COD 7109712). The relaxed volume is 1.9% smaller. In the measured cell, the relaxed fractional coordinates put every atom but H within 0.09 Å of its measured place, and every H within 0.21 Å. A measured place of H is often rough, above all where it was found with X-rays, which hardly see H and put it too near the atom that it is bonded to."], "notes_on_the_results": {"notes": ["DFT reaches this structure both by itself and after a learned potential has taken the relaxation's first steps. No distortion of lower symmetry was looked for, except any that an order of spins or orbitals brings, so the crystal may be unstable against one.", "The formation energy is relative to hcp Dy (taken without spin, though weak 5d moments would lower that metal by about 20 meV per atom in r²SCAN with 4f frozen), H₂ molecules, graphite and O₂ molecules.", "No moments survive from a start with parallel spins.", "The band gap is direct, at Γ. The valence bands are as high at M, to within 0.01 eV."]}, "run_times": {"relaxation_and_ground_state": ["The learned potential PET-OMat, first guess at the structure, which DFT may not use (76 atoms): 16 s on 4 vCPUs (Intel Xeon).", "Our DFT code, r²SCAN+rVV10 single point, 3 runs (76 atoms): from 24 s (8 k-points, spin-polarised) to 30 s (36 k-points) on 16 vCPUs (AMD EPYC), summing to 82 s.", "Our DFT code, r²SCAN+rVV10 relaxation, 2 runs (76 atoms, 7 steps): 28 s (4 k-points) and 34 s (8 k-points) on 16 vCPUs (AMD EPYC).", "Our DFT code, r²SCAN+rVV10 single point with band energies, 2 runs (76 atoms, 8 k-points): 43 s (bands at 22 k-points) and 44 s (bands at 18 k-points) on 16 vCPUs (AMD EPYC).", "Together these used 63 vCPU-minutes."]}}